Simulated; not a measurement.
{"series": "The ions of TiCl₄₋ₙBrₙ, in the gas", "what_changes": "the number of Cl ligands that Br replaces, n", "about": "These values are gathered from the members' own records, and the series may have further members that aren't given here. A pair of members is compared in the methods that have both. The methods disagree on it if two put it in opposite orders, each by more than any stated margin, and it's otherwise too close to tell if one is within that margin. Signs are counted likewise. A percentage is null where the mean size is within the margin. Agreement between methods doesn't show that they're right.", "quantities": [{"quantity": "the vertical ionisation energy, in eV", "methods_and_checks": ["Single points in PySCF, in a triple-zeta basis with diffuse functions (quadruple zeta for CCSD(T)), on ωB97X-D3(BJ) structures, with a shared spin–orbit shift and, unless the value is vertical, zero-point energy. A member may never have been made. The check that follows covers only the members that are marked as within it. On 24 measured vertical ionisation energies of transition metals' compounds (d⁰ and d¹⁰ halides and oxides, metallocenes and two carbonyls), ωB97M-V is off by a mean of 0.22 eV (2.3%), which passes the limit of 5% that was set beforehand, as do its trends."], "members": [{"member": "TiCl4", "note": "It's within the check.", "ωB97M-V": 11.83, "PBE0-D3(BJ)": 11.47, "r²SCAN-D4": 11.17, "B2GP-PLYP-D3(BJ)": 11.67, "CCSD(T)": 11.81}, {"member": "TiCl3Br", "note": "It's within the check.", "ωB97M-V": 11.11, "PBE0-D3(BJ)": 10.91, "r²SCAN-D4": 10.74, "B2GP-PLYP-D3(BJ)": 11.07, "CCSD(T)": 11.15}, {"member": "TiCl2Br2", "note": "It's within the check.", "ωB97M-V": 10.87, "PBE0-D3(BJ)": 10.61, "r²SCAN-D4": 10.47, "B2GP-PLYP-D3(BJ)": 10.79, "CCSD(T)": 10.87}, {"member": "TiClBr3", "note": "It's within the check.", "ωB97M-V": 10.73, "PBE0-D3(BJ)": 10.41, "r²SCAN-D4": 10.27, "B2GP-PLYP-D3(BJ)": 10.58, "CCSD(T)": 10.69}, {"member": "TiBr4", "note": "It's within the check.", "ωB97M-V": 10.66, "PBE0-D3(BJ)": 10.33, "r²SCAN-D4": 10.1, "B2GP-PLYP-D3(BJ)": 10.49, "CCSD(T)": 10.61}], "agreement": {"margin": 0.05, "all methods": {"on_each_member's_sign": {"agree": 5, "disagree": 0}, "on_each_pair's_order": {"agree": 10, "disagree": 0}}, "PBE0-D3(BJ) against ωB97M-V": {"on_each_member's_sign": {"agree": 5, "disagree": 0}, "on_each_pair's_order": {"agree": 10, "disagree": 0}, "mean_difference": -0.294, "mean_absolute_difference_as_percent_of_the_mean_size": 2.7, "mean_absolute_difference_in_changes_between_members_as_percent_of_their_mean_size": 14.3}, "r²SCAN-D4 against ωB97M-V": {"on_each_member's_sign": {"agree": 5, "disagree": 0}, "on_each_pair's_order": {"agree": 10, "disagree": 0}, "mean_difference": -0.49, "mean_absolute_difference_as_percent_of_the_mean_size": 4.4, "mean_absolute_difference_in_changes_between_members_as_percent_of_their_mean_size": 27.2}, "B2GP-PLYP-D3(BJ) against ωB97M-V": {"on_each_member's_sign": {"agree": 5, "disagree": 0}, "on_each_pair's_order": {"agree": 10, "disagree": 0}, "mean_difference": -0.12, "mean_absolute_difference_as_percent_of_the_mean_size": 1.1, "mean_absolute_difference_in_changes_between_members_as_percent_of_their_mean_size": 12.5}, "CCSD(T) against ωB97M-V": {"on_each_member's_sign": {"agree": 5, "disagree": 0}, "on_each_pair's_order": {"agree": 10, "disagree": 0}, "mean_difference": -0.014, "mean_absolute_difference_as_percent_of_the_mean_size": 0.3, "mean_absolute_difference_in_changes_between_members_as_percent_of_their_mean_size": 8.1}}}, {"quantity": "the adiabatic ionisation energy, in eV", "methods_and_checks": ["Single points in PySCF, in a triple-zeta basis with diffuse functions (quadruple zeta for CCSD(T)), on ωB97X-D3(BJ) structures, with a shared spin–orbit shift and, unless the value is vertical, zero-point energy. A member may never have been made. Each ion has the lowest form that any start reached. Other isomers weren't searched for, and may lie lower. The check that follows covers only the members that are marked as within it. On 23 measured adiabatic ionisation energies of transition metals' compounds (small oxides, carbonyls, Cp compounds and three monofluorides), ωB97M-V is off by a mean of 0.22 eV (2.9%), which passes the limit of 5% that was set beforehand, as do its trends."], "members": [{"member": "TiCl4", "ωB97M-V": 11.32, "PBE0-D3(BJ)": 11.15, "r²SCAN-D4": 11.11, "B2GP-PLYP-D3(BJ)": 11.29, "CCSD(T)": 11.39}, {"member": "TiCl3Br", "ωB97M-V": 10.76, "PBE0-D3(BJ)": 10.66, "r²SCAN-D4": 10.65, "B2GP-PLYP-D3(BJ)": 10.78, "CCSD(T)": 10.86}, {"member": "TiCl2Br2", "ωB97M-V": 10.44, "PBE0-D3(BJ)": 10.31, "r²SCAN-D4": 10.32, "B2GP-PLYP-D3(BJ)": 10.45, "CCSD(T)": 10.53}, {"member": "TiClBr3", "ωB97M-V": 10.38, "PBE0-D3(BJ)": 10.24, "r²SCAN-D4": 10.25, "B2GP-PLYP-D3(BJ)": 10.36, "CCSD(T)": 10.45}, {"member": "TiBr4", "ωB97M-V": 10.32, "PBE0-D3(BJ)": 10.17, "r²SCAN-D4": 10.17, "B2GP-PLYP-D3(BJ)": 10.27, "CCSD(T)": 10.38}], "agreement": {"margin": 0.05, "all methods": {"on_each_member's_sign": {"agree": 5, "disagree": 0}, "on_each_pair's_order": {"agree": 10, "disagree": 0}}, "PBE0-D3(BJ) against ωB97M-V": {"on_each_member's_sign": {"agree": 5, "disagree": 0}, "on_each_pair's_order": {"agree": 10, "disagree": 0}, "mean_difference": -0.138, "mean_absolute_difference_as_percent_of_the_mean_size": 1.3, "mean_absolute_difference_in_changes_between_members_as_percent_of_their_mean_size": 6.7}, "r²SCAN-D4 against ωB97M-V": {"on_each_member's_sign": {"agree": 5, "disagree": 0}, "on_each_pair's_order": {"agree": 10, "disagree": 0}, "mean_difference": -0.144, "mean_absolute_difference_as_percent_of_the_mean_size": 1.4, "mean_absolute_difference_in_changes_between_members_as_percent_of_their_mean_size": 9.7}, "B2GP-PLYP-D3(BJ) against ωB97M-V": {"on_each_member's_sign": {"agree": 5, "disagree": 0}, "on_each_pair's_order": {"agree": 10, "disagree": 0}, "mean_difference": -0.014, "mean_absolute_difference_as_percent_of_the_mean_size": 0.2, "mean_absolute_difference_in_changes_between_members_as_percent_of_their_mean_size": 7.6}, "CCSD(T) against ωB97M-V": {"on_each_member's_sign": {"agree": 5, "disagree": 0}, "on_each_pair's_order": {"agree": 10, "disagree": 0}, "mean_difference": 0.078, "mean_absolute_difference_as_percent_of_the_mean_size": 0.7, "mean_absolute_difference_in_changes_between_members_as_percent_of_their_mean_size": 4.2}}}, {"quantity": "the adiabatic electron affinity, in eV", "methods_and_checks": ["Single points in PySCF, in a triple-zeta basis with diffuse functions (quadruple zeta for CCSD(T)), on ωB97X-D3(BJ) structures, with a shared spin–orbit shift and, unless the value is vertical, zero-point energy. A member may never have been made. Each ion has the lowest form that any start reached. Other isomers weren't searched for, and may lie lower. The check that follows covers only the members that are marked as within it. On 36 measured adiabatic electron affinities of transition metals' compounds (mostly oxides and carbonyls, with only two halides), ωB97M-V is off by a mean of 0.20 eV (9.8%), which passes the limit of 12% that was set beforehand, as do its trends."], "members": [{"member": "TiCl4", "note": "ωB97M-V is 0.38 eV from CCSD(T) for this value, so the main value is unsure. CCSD(T) is unsure, since its triples move it by 0.69 eV for this value.", "ωB97M-V": 3.11, "PBE0-D3(BJ)": 2.84, "r²SCAN-D4": 2.45, "B2GP-PLYP-D3(BJ)": 2.64, "CCSD(T)": 2.73}, {"member": "TiCl3Br", "note": "ωB97M-V is 0.41 eV from CCSD(T) for this value, so the main value is unsure. CCSD(T) is unsure, since its triples move it by 0.71 eV for this value.", "ωB97M-V": 3.16, "PBE0-D3(BJ)": 2.87, "r²SCAN-D4": 2.48, "B2GP-PLYP-D3(BJ)": 2.64, "CCSD(T)": 2.75}, {"member": "TiCl2Br2", "note": "ωB97M-V is 0.43 eV from CCSD(T) for this value, so the main value is unsure. CCSD(T) is unsure, since its triples move it by 0.73 eV for this value.", "ωB97M-V": 3.21, "PBE0-D3(BJ)": 2.91, "r²SCAN-D4": 2.52, "B2GP-PLYP-D3(BJ)": 2.64, "CCSD(T)": 2.78}, {"member": "TiClBr3", "note": "ωB97M-V is 0.46 eV from CCSD(T) for this value, so the main value is unsure. CCSD(T) is unsure, since its triples move it by 0.75 eV for this value.", "ωB97M-V": 3.25, "PBE0-D3(BJ)": 2.94, "r²SCAN-D4": 2.55, "B2GP-PLYP-D3(BJ)": 2.63, "CCSD(T)": 2.79}, {"member": "TiBr4", "note": "ωB97M-V is 0.48 eV from CCSD(T) for this value, so the main value is unsure. CCSD(T) is unsure, since its triples move it by 0.78 eV for this value.", "ωB97M-V": 3.28, "PBE0-D3(BJ)": 2.97, "r²SCAN-D4": 2.58, "B2GP-PLYP-D3(BJ)": 2.61, "CCSD(T)": 2.8}], "agreement": {"margin": 0.05, "all methods": {"on_each_member's_sign": {"agree": 5, "disagree": 0}, "on_each_pair's_order": {"agree": 0, "disagree": 0, "too_close_to_tell": 10}}, "PBE0-D3(BJ) against ωB97M-V": {"on_each_member's_sign": {"agree": 5, "disagree": 0}, "on_each_pair's_order": {"agree": 6, "disagree": 0, "too_close_to_tell": 4}, "mean_difference": -0.296, "mean_absolute_difference_as_percent_of_the_mean_size": 9.2, "mean_absolute_difference_in_changes_between_members_as_percent_of_their_mean_size": 23.3}, "r²SCAN-D4 against ωB97M-V": {"on_each_member's_sign": {"agree": 5, "disagree": 0}, "on_each_pair's_order": {"agree": 6, "disagree": 0, "too_close_to_tell": 4}, "mean_difference": -0.686, "mean_absolute_difference_as_percent_of_the_mean_size": 21.4, "mean_absolute_difference_in_changes_between_members_as_percent_of_their_mean_size": 23.3}, "B2GP-PLYP-D3(BJ) against ωB97M-V": {"on_each_member's_sign": {"agree": 5, "disagree": 0}, "on_each_pair's_order": {"agree": 0, "disagree": 0, "too_close_to_tell": 10}, "mean_difference": -0.57, "mean_absolute_difference_as_percent_of_the_mean_size": 17.8, "mean_absolute_difference_in_changes_between_members_as_percent_of_their_mean_size": 116.3}, "CCSD(T) against ωB97M-V": {"on_each_member's_sign": {"agree": 5, "disagree": 0}, "on_each_pair's_order": {"agree": 2, "disagree": 0, "too_close_to_tell": 8}, "mean_difference": -0.432, "mean_absolute_difference_as_percent_of_the_mean_size": 13.5, "mean_absolute_difference_in_changes_between_members_as_percent_of_their_mean_size": 58.1}}}, {"quantity": "the peak of the total cross section for ionisation by electrons, in Å²", "methods_and_checks": ["The binary-encounter-Bethe (BEB) model, on PySCF's Hartree–Fock orbitals with its threshold moved to DFT's ionisation energy, or on G₀W₀'s levels from ωB97X-D3(BJ). Both have core potentials beyond Ne. On 1 measured peak cross section of a transition metal's compound, BEB on Hartree–Fock's levels is off by 0.30 Å² (2.0%), but that is too few to judge."], "members": [{"member": "TiCl4", "BEB on Hartree–Fock's levels": 14.7, "BEB on G₀W₀'s levels": 16.5}, {"member": "TiCl3Br", "BEB on Hartree–Fock's levels": 15.4, "BEB on G₀W₀'s levels": 17.3}, {"member": "TiCl2Br2", "BEB on Hartree–Fock's levels": 15.9, "BEB on G₀W₀'s levels": 18.2}, {"member": "TiClBr3", "BEB on Hartree–Fock's levels": 16.8, "BEB on G₀W₀'s levels": 19.1}, {"member": "TiBr4", "BEB on Hartree–Fock's levels": 18.1, "BEB on G₀W₀'s levels": 20.1}], "agreement": {"BEB on G₀W₀'s levels against BEB on Hartree–Fock's levels": {"on_each_member's_sign": {"agree": 5, "disagree": 0}, "on_each_pair's_order": {"agree": 10, "disagree": 0}, "mean_difference": 2.06, "mean_absolute_difference_as_percent_of_the_mean_size": 12.7, "mean_absolute_difference_in_changes_between_members_as_percent_of_their_mean_size": 17.1}}}, {"quantity": "the mean static electronic polarisability, in Å³", "methods_and_checks": ["ωB97M-V without its VV10 term, in PySCF, with all electrons in x2c-TZVPPall and diffuse functions. The polarisability is the electronic part alone, from the dipole in small static fields. The check that follows covers only the members that are marked as within it. On 16 measured polarisabilities (of hydrides, halides, three metallocenes and OsO4), ωB97M-V is off by a mean of 0.31 Å³ (3.6%), which passes the limit of 6% that was set beforehand, as do its trends."], "members": [{"member": "TiCl4", "ωB97M-V": 13.9}, {"member": "TiCl3Br", "ωB97M-V": 15.1}, {"member": "TiCl2Br2", "ωB97M-V": 16.2}, {"member": "TiClBr3", "ωB97M-V": 17.4}, {"member": "TiBr4", "ωB97M-V": 18.6}]}]}